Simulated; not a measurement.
{"formula": "Ni2HfAl", "space_group": "P6_3/mmc", "property": "Bader charges", "method": {"name": "r²SCAN, with Bader's analysis of the density", "program": "our DFT code", "known_error": "In our tests on over 100 crystals, our DFT code's and VASP's mean charges of an element differed by 0.01 e in the median, and by about 0.3 e at most, in perchlorates, where our DFT code's match a calculation with all the electrons."}, "notes": ["A Bader charge is not an oxidation state: in a salt it's usually smaller, and in an alloy it also counts how the atoms share the space.", "Our own script averages the atoms' charges, and gives any maximum of the density on a bond between two like atoms of a non-metal or metalloid to those atoms.", "Electrons between the atoms, as in an electride, count as an atom's unless the density has a maximum there.", "The values leave out spin–orbit coupling."], "values": {"mean_charges_e": {"Ni": -1.66, "Hf": 1.67, "Al": 1.65}, "mean_basin_volumes_Å3": {"Ni": 17.9, "Hf": 13.5, "Al": 7.5}}, "structure": {"cell": {"a": 4.05, "c": 7.995}, "sites": [["Ni", "4f", "1/3", "2/3", 0.5845], ["Hf", "2c", "1/3", "2/3", 0.25], ["Al", "2a", 0, 0, 0]], "relaxed_in": "r²SCAN", "starting_structure": "a calculated one from the Alexandria database"}, "ground_state": {"method": "r²SCAN", "program": "our DFT code", "energy_above_hull_meV_per_atom": 0, "magnetic_order": "none"}, "run_times": {"this_property": ["Our DFT code, r²SCAN single point with Bader charges (8 atoms, 864 k-points): 33 s on 4 vCPUs (AMD EPYC)."]}}